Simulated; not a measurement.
{"formula": "MnTiSe4", "space_group": "C2/m", "property": "relaxed structure and formation energy", "method": {"name": "r²SCAN+rVV10", "program": "dft", "known_error": "On layered crystals in our tests, it missed measured formation enthalpies by 0.08 eV per atom and volumes by 1.9% on average. Its competing phases and elements may have used any of our builds. Put on one zero, their energies agreed within 0.13 meV per atom in nine of ten, but about one magnetic run in fifty ended in another state."}, "notes": ["A learned potential took the relaxation's first steps, and DFT finished it. No distortion of lower symmetry was looked for, except any that an order of spins or orbitals brings, so the crystal may be unstable against one.", "The hull is built from a list of measured and predicted phases of these elements, in the same method. Most of those were relaxed by a learned potential and then loosely by DFT, which in a few left the potential's cell as it was.", "In our tests the cohesive energies of 22 transition metals missed by 0.4 eV per atom on average, and a compound carries its elements' errors in proportion.", "The states at the Fermi level are averaged over about 0.1 eV.", "A label such as Se1 counts that element's sites, in the structure's order.", "The formation energy is relative to antiferromagnetic δ-Mn (lower in r²SCAN+rVV10 than its usual form), ω-Ti (lower in r²SCAN+rVV10 than its usual form) and trigonal Se.", "Our list of phases has no other structure of this formula, so none was compared.", "Without a U, r²SCAN+rVV10 can turn an insulating sulfide or selenide with moments into a metal, as r²SCAN did GaV₄S₈ in our tests, though most such metals had no gap in HSE06 either.", "r²SCAN+rVV10 can give a metal moments that are too large, or that the real one lacks, and can choose the wrong order."], "values": {"formation_energy_eV_per_atom": -0.968, "energy_above_hull_meV_per_atom": 26, "cohesive_energy_eV_per_atom": 4.17, "band_gap_eV": 0.0, "states_at_fermi_level_per_eV_per_atom": 0.28, "unenhanced_sommerfeld_coefficient_mJ_per_K2_per_mol_of_atoms": 0.66, "density_g_per_cm3": 5.37, "volume_Å3_per_atom": 21.58, "magnetic_order": "ferromagnetic", "kind_of_order_is_decided_in_this_method": true, "net_moment_μB_per_formula_unit": 3.05, "dimensions_of_bonding": 2, "is_polar": false, "nearest_neighbours_Å": {"Mn–Se": 2.49, "Ti–Se": 2.54}, "neighbours": {"Mn": "6 Se (2 at 2.49 and 4 at 2.50 Å) [MnSe₆ octahedron]", "Ti": "6 Se at 2.54 Å [TiSe₆ octahedron]", "Se1": "1 Mn at 2.49 Å and 2 Ti at 2.54 Å", "Se2": "2 Mn at 2.50 Å and 1 Ti at 2.54 Å"}, "shortest_distances_of_other_pairs_Å": {"Mn–Ti": 3.52, "Mn–Mn": 3.55, "Ti–Ti": 3.55}, "lowest_mixture_of_other_formulas": [{"formula": "MnSe2", "space_group": "P-3m1", "share_of_atoms": 0.5, "formation_energy_eV_per_atom": -0.685, "structure_is_by_analogy": true}, {"formula": "TiSe2", "space_group": "P-3m1", "share_of_atoms": 0.5, "formation_energy_eV_per_atom": -1.304, "structure_is_from": "the Materials Project"}], "energy_above_that_mixture_meV_per_atom": 26}, "structure": {"cell": {"a": 13.4, "b": 3.546, "c": 6.086, "beta": 116.4}, "sites": [["Mn", "2a", 0, 0, 0], ["Ti", "2d", 0, 0.5, 0.5], ["Se", "4i", 0.1245, 0, 0.4499], ["Se", "4i", 0.3774, 0, 0.0396]], "relaxed_in": "r²SCAN+rVV10", "before_relaxation": {"source": "a calculated one from the Alexandria database", "space_group": "C2/m", "cell": {"a": 14.718, "b": 3.492, "c": 6.004, "beta": 113.28}, "sites": [["Mn", "2a", 0, 0, 0], ["Ti", "2d", 0, 0.5, 0.5], ["Se", "4i", 0.1144, 0, 0.4365], ["Se", "4i", 0.3888, 0, 0.0482]]}}, "notes_on_the_results": {"notes": ["Through its 6 Se, Mn shares edges with 2 Mn and 4 Ti. Through its 6 Se, Ti shares edges with 4 Mn and 2 Ti.", "The strongest bonds, judged by their lengths, form layers, and the shortest contact between those is Se–Se at 3.61 Å.", "The MnSe₂ in the mixture lies 50 meV per atom below a measured form, which is in space group Pa-3 (COD 1010097).", "Its electrons could fill whole bands, but these overlap the next by at least 0.70 eV."]}, "run_times": {"relaxation_and_ground_state": ["The learned potential PET-OMat, first guess at the structure, which DFT may not use (6 atoms): 12 s on 4 vCPUs (AMD EPYC).", "r²SCAN+rVV10 single point, 2 runs (6 atoms, spin-polarised): 12 s (64 k-points) and 16 s (240 k-points, light settings) on 4 vCPUs (AMD EPYC).", "r²SCAN+rVV10 single point, 16 runs (spin-polarised, light settings): from 7 s (6 atoms, 288 k-points) to 40 s (24 atoms, 72 k-points) on 16 vCPUs (AMD EPYC), summing to 3.7 min.", "r²SCAN+rVV10 relaxation, 8 runs (spin-polarised): from 20 s (6 atoms, 288 k-points, 6 steps) to 2.5 min (24 atoms, 192 k-points, 4 steps) on 16 vCPUs (AMD EPYC), summing to 8.1 min.", "r²SCAN+rVV10 single point with band energies (6 atoms, 768 k-points, bands at 414 k-points, spin-polarised): 24 s on 16 vCPUs (AMD EPYC).", "Together these used 3.3 vCPU-hours."]}}